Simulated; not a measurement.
{"formula": "KZn4(BO3)3", "space_group": "P2/c", "property": "the gap, split-off energies, and Rashba and valley splittings of an insulator", "method": {"name": "a study of the band edges with spin–orbit coupling, starting from the crystal as relaxed in r²SCAN", "program": "dft", "settings": {"functional": "r2SCAN"}, "run_in": "r²SCAN with spin–orbit coupling", "as_run": ["The DFT code calculated the crystal again in r²SCAN with spin–orbit coupling, self-consistently and with no atom moved."], "in_general": "The DFT code finds the band edges self-consistently with spin–orbit coupling, on the ground state's structure. A Rashba or other linear coefficient is half the slope at which the spins' branches part, from where time reversal joins them. In r²SCAN, split-off energies lie typically 5% under the measurements in Carrier and Wei (arXiv:cond-mat/0403409). One giant Rashba splitting matches Sakano's photoemission (arXiv:1205.3005). The gaps are too narrow. The DFT code gives the levels and spins. Our own scripts take their differences and slopes, and take the crystal field out of a split-off energy by Hopfield's model."}, "notes": ["The DFT code calculated the crystal again in r²SCAN with spin–orbit coupling, self-consistently and with no atom moved.", "The crystal has an inversion, which with time reversal keeps every level twofold, so no band's spins are split."], "structure": {"cell": {"a": 6.891, "b": 4.99, "c": 12.508, "beta": 92.81}, "sites": [["K", "2e", 0, 0.2012, 0.25], ["Zn", "4g", 0.208, 0.337, 0.5601], ["Zn", "4g", 0.4881, 0.1515, 0.1231], ["B", "2f", 0.5, 0.6557, 0.25], ["B", "4g", 0.1868, 0.1507, 0.9502], ["O", "2f", 0.5, 0.3793, 0.25], ["O", "4g", 0.039, 0.2497, 0.8882], ["O", "4g", 0.2576, 0.1091, 0.4337], ["O", "4g", 0.2742, 0.2943, 0.0347], ["O", "4g", 0.4072, 0.2066, 0.6674]], "relaxed_in": "r²SCAN", "starting_structure": "a measured one from the Crystallography Open Database"}, "values": {"band_gap_with_spin–orbit_coupling_in_r²SCAN_in_eV": 3.43, "split-off_energy_of_the_valence_edge_in_r²SCAN_in_eV": null, "spin_splitting_at_the_valence_edge_in_r²SCAN_in_meV": 0, "linear_coefficient_of_the_valence_edge's_spin_splitting_in_r²SCAN_in_eV_Å": 0, "share_of_Rashba's_pattern_in_the_valence_edge's_spins_in_r²SCAN_in_%": 0, "share_of_the_valence_edge's_spins_on_one_axis_in_r²SCAN_in_%": null, "overall_share_of_the_valence_edge's_spins_on_one_axis_in_r²SCAN_in_%": null, "split-off_energy_of_the_conduction_edge_in_r²SCAN_in_eV": null, "spin_splitting_at_the_conduction_edge_in_r²SCAN_in_meV": 0, "linear_coefficient_of_the_conduction_edge's_spin_splitting_in_r²SCAN_in_eV_Å": 0, "share_of_Rashba's_pattern_in_the_conduction_edge's_spins_in_r²SCAN_in_%": 0, "share_of_the_conduction_edge's_spins_on_one_axis_in_r²SCAN_in_%": null, "overall_share_of_the_conduction_edge's_spins_on_one_axis_in_r²SCAN_in_%": null, "valley_splitting_of_the_valence_edge_in_r²SCAN_in_meV": 0}, "notes_on_the_results": {"notes": ["Band gap with the coupling: 3.43 eV, indirect, from the zone-boundary point k = (0.5, 0.5, −0.5) to Γ, against 3.43 eV without it. At the conduction edge's k-point the direct gap is only 15 meV wider. Here k is in the reciprocal axes of the conventional cell.", "Without the coupling, neither edge is a threefold level that lies clear of the other bands, so no split-off energy is given."]}, "run_times": {"this_calculation": ["r²SCAN+SOC single point with band energies (34 atoms, 24 k-points, with a search for the band edges over many further k-points): 22 s on 16 vCPUs (AMD EPYC)."]}}